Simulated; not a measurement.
{"property": "core-level binding energies and their shifts (XPS)", "surface": "bare Cu(111)", "species": "POCl3 (phosphoryl chloride), after a reaction on the surface. It is split into Cl2OP (bonded to the surface's Cu) and Cl (bonded to the surface's Cu). Within the adsorbate 1 P–Cl bond opened.", "structure_from": "r²SCAN+rVV10 in our DFT code relaxed it, after a search with a learned potential. That search was for the whole adsorbate and met this product on the way, so other products may lie lower, and the barrier to it wasn't calculated. In that functional it lies at -2.56 eV from the clean slab and the free adsorbate.", "series": ["Core levels of the products of the adsorption of compounds of P on bare Cu(111), changing the ligands", "Core levels of the products of the adsorption of POCl3 on the metals, nitrides and oxides that meet in selective deposition, changing the surface"], "slab": "The slab was cut from the bulk crystal, with 4 atomic layers. The lowest 2 are held at the bulk's places. Here its cell has 64 Cu, P, O and 3 Cl in all, on 0.88 nm², which makes 1.14 of the added species per nm².", "definition": "A binding energy is the energy that takes one electron out of that atom's core shell, with the other electrons relaxed and the nuclei held, as in the main line of an X-ray photoelectron spectrum (XPS). It counts from the Fermi level. For a shift from a gas, the clean face's work function is added. A shift is this line less the other, so that a positive one is a higher binding energy. Its initial-state part is the change in the depth of the shell's Kohn–Sham level without a hole, and its final-state part is the rest, which is negative where the hole is better screened. Satellites, multiplets and vibrations are left out.", "method": "Plane-wave PAW DFT in VASP 6.6.1, in r²SCAN, RPBE and PBEsol, all on that one structure, with a cutoff of 450 eV, real-space projectors, Gaussian smearing of 0.15 eV, a shifted 4×4 mesh, and the Coulomb kernel cut off across the vacuum. The PAW files are Cu, P_GW, O and Cl_GW. Each energy is the difference of two self-consistent total energies, with and without the hole (ΔSCF). The hole is spherical and has no spin, and the rest of the core is frozen. The runs have no spin. The electron goes to the Fermi level. Our own classical correction, for a charge and its mirror image with the calculated dipole, takes out the repulsion of the hole's periodic images. Charges are Bader's, from critic2, and count the hole's own. They're only a rough guide to a shift, since a hole makes its atom's basin swell, and the border between two atoms of one element moves easily. So a species' gain of Bader electrons overstates what the hole draws from the slab, most of all where its atom is bonded to the surface. A bond here is a distance within about 0.4 Å of the sum of two covalent radii.", "scale": "The calculation gives only differences, so each functional is made to match one measured line of each element, which no shift depends on: P 2p3/2 at 137.04 eV in PH3 gas (our estimate from the 136.87 eV of Perry et al., 1974, on a later calibration); Cl 2p3/2 at 207.39 eV in HCl gas (as given by Beach, 1985); O 1s at 539.9 eV in H2O gas (as given by Ozaki et al., 2016); Cu 2p3/2 at 932.7 eV from the Fermi level in copper (as given by the X-Ray Data Booklet).", "known_errors": "Our lab check was on faces of metals, clean and with atoms or small molecules. r²SCAN missed 19 measured shifts of the substrate's own top atoms by 0.07 eV on average, or 20% of their mean size (RPBE by 0.06 eV and PBEsol by 0.06 eV), and by 0.1 at most, and had the right sign in 15 of the 15 of 0.2 eV or more. It missed 34 binding energies by 0.20 eV on average, or 0.05% (RPBE by 0.26 eV and PBEsol by 0.27 eV), and by 0.7 at most. In a change of those from one species or surface to another it missed by 0.29 eV, or 23% of the changes' mean size. That met our own marks. It had no case like this one, with such a species on this sort of substrate, so these values' errors may be larger. On the molecules by which we chose the PAW files, r²SCAN's shifts differed on average from those of all-electron PySCF, whose whole core relaxes, by 0.25 eV for P (7%; 6 molecules; 0.10 eV in the final-state part alone), 0.09 eV for Cl (3%; 7 molecules; 0.03 eV in the final-state part alone), 0.03 eV for O (2%; 8 molecules; 0.05 eV in the final-state part alone) and 0.09 eV for Cu (16%; 3 molecules; 0.10 eV in the final-state part alone). In tests on Al, Cu or Ru, a line moved by 0.02 eV on average and 0.07 at most with the holes twice as far apart, at the same coverage (6 holes, in PBEsol); by 0.01 eV on average and 0.02 at most with a finer k-mesh (6 holes, in PBEsol); by 0.04 eV on average and 0.14 at most with a cutoff of 600 eV and exact projectors (6 holes, in r²SCAN). At the top of a tall species the holes' distance moved one by 0.11 eV. No thicker slab of a metal was tested. No shift of a surface species from a free molecule was checked against measurements, and such a one also has the error of the face's vacuum level. The lines are for this coverage, and include the field of the species in the other cells. In three PBEsol tests outside metals, a quarter of the coverage moved a line by 0.14 to 0.37 eV, or 14 to 27% of the species' change to the vacuum level. A line also depends on its structure: bonds 0.02 Å shorter moved one molecule's Hf 4f by 0.22 eV.", "substrate": {"about": "Its own lines are of a hole in a supercell of 64 atoms of the bulk crystal, at the slab's calculated lattice. The scales' crystals have lattices of their own, so even a pure metal's line can differ a little from the one that sets its scale.", "binding_energy_eV": {"Cu 2p3/2": {"r²SCAN": 932.8, "RPBE": 932.81, "PBEsol": 932.81}}, "clean_face's_work_function_eV": {"r²SCAN": 4.85, "RPBE": 4.61, "PBEsol": 4.92}, "work_function_with_the_species_in_r²SCAN_eV": 5.2}, "lines": [{"line": "P 2p3/2", "atom": "P1", "which_is": "P in Cl2OP, bonded to O and 2 Cl, and to Cu of the surface", "atoms_like_it_with_itself": 1, "bond_lengths_ang": {"O": [1.52], "Cl": [2.05, 2.18], "surface Cu": [2.2]}, "height_over_the_clean_face's_outermost_heavy_atom_ang": 2.0, "binding_energy_eV": {"r²SCAN": 131.85, "RPBE": 131.72, "PBEsol": 131.72}, "shifts": [{"from": "free POCl3's P bonded to O and 3 Cl", "eV": {"r²SCAN": -4.31, "RPBE": -4.34, "PBEsol": -4.08}, "initial-state_part_in_r²SCAN_eV": -1.29, "final-state_part_in_r²SCAN_eV": -3.02}], "in_r²SCAN": {"bader_charge_without_and_with_the_hole_e": [1.86, 1.3], "species'_gain_of_bader_electrons_with_the_hole": 0.86, "correction_for_the_hole's_images_already_included_eV": -0.01}}, {"line": "Cl 2p3/2", "atom": "Cl2", "which_is": "Cl, bonded to 3 Cu of the surface", "atoms_like_it_with_itself": 1, "bond_lengths_ang": {"surface Cu": [2.35, 2.35, 2.37]}, "height_over_the_clean_face's_outermost_heavy_atom_ang": 1.9, "binding_energy_eV": {"r²SCAN": 198.3, "RPBE": 198.37, "PBEsol": 198.38}, "shifts": [{"from": "free POCl3's Cl bonded to P", "eV": {"r²SCAN": -4.06, "RPBE": -4.09, "PBEsol": -3.87}, "initial-state_part_in_r²SCAN_eV": -0.88, "final-state_part_in_r²SCAN_eV": -3.18}], "in_r²SCAN": {"bader_charge_without_and_with_the_hole_e": [-0.53, -0.02], "species'_gain_of_bader_electrons_with_the_hole": 0.55, "correction_for_the_hole's_images_already_included_eV": -0.01}}, {"line": "O 1s", "atom": "O3", "which_is": "O in Cl2OP, bonded to P, and to Cu of the surface", "atoms_like_it_with_itself": 1, "bond_lengths_ang": {"P": [1.52], "surface Cu": [2.07]}, "height_over_the_clean_face's_outermost_heavy_atom_ang": 2.1, "binding_energy_eV": {"r²SCAN": 530.4, "RPBE": 530.38, "PBEsol": 530.48}, "shifts": [{"from": "free POCl3's O bonded to P", "eV": {"r²SCAN": -2.67, "RPBE": -2.82, "PBEsol": -2.61}, "initial-state_part_in_r²SCAN_eV": 0.34, "final-state_part_in_r²SCAN_eV": -3.01}], "in_r²SCAN": {"bader_charge_without_and_with_the_hole_e": [-1.38, -0.86], "species'_gain_of_bader_electrons_with_the_hole": 0.62, "correction_for_the_hole's_images_already_included_eV": -0.02}}, {"line": "Cl 2p3/2", "atom": "Cl4", "which_is": "Cl in Cl2OP, bonded to P, and to Cu of the surface", "atoms_like_it_with_itself": 1, "bond_lengths_ang": {"P": [2.18], "surface Cu": [2.54]}, "height_over_the_clean_face's_outermost_heavy_atom_ang": 2.5, "binding_energy_eV": {"r²SCAN": 198.76, "RPBE": 198.75, "PBEsol": 198.74}, "shifts": [{"from": "free POCl3's Cl bonded to P", "eV": {"r²SCAN": -3.61, "RPBE": -3.72, "PBEsol": -3.52}, "initial-state_part_in_r²SCAN_eV": -0.59, "final-state_part_in_r²SCAN_eV": -3.02}], "in_r²SCAN": {"bader_charge_without_and_with_the_hole_e": [-0.51, 0.02], "species'_gain_of_bader_electrons_with_the_hole": 0.6, "correction_for_the_hole's_images_already_included_eV": -0.03}}, {"line": "Cl 2p3/2", "atom": "Cl5", "which_is": "Cl in Cl2OP, bonded to P", "atoms_like_it_with_itself": 1, "bond_lengths_ang": {"P": [2.05]}, "height_over_the_clean_face's_outermost_heavy_atom_ang": 3.7, "binding_energy_eV": {"r²SCAN": 199.04, "RPBE": 199.02, "PBEsol": 198.99}, "shifts": [{"from": "free POCl3's Cl bonded to P", "eV": {"r²SCAN": -3.33, "RPBE": -3.45, "PBEsol": -3.27}, "initial-state_part_in_r²SCAN_eV": -0.78, "final-state_part_in_r²SCAN_eV": -2.55}], "in_r²SCAN": {"bader_charge_without_and_with_the_hole_e": [-0.55, 0.04], "species'_gain_of_bader_electrons_with_the_hole": 0.66, "correction_for_the_hole's_images_already_included_eV": -0.09}}, {"line": "Cu 2p3/2", "atom": "Cu6", "which_is": "surface Cu bonded to 9 Cu, and to Cl of the species", "atoms_like_it_with_itself": 4, "bond_lengths_ang": {"Cu": "2.46 to 2.59", "species Cl": [2.35]}, "height_over_the_clean_face's_outermost_heavy_atom_ang": 0.0, "binding_energy_eV": {"r²SCAN": 932.6, "RPBE": 932.6, "PBEsol": 932.6}, "shifts": [{"from": "the substrate's own line", "eV": {"r²SCAN": -0.21, "RPBE": -0.21, "PBEsol": -0.21}, "initial-state_part_in_r²SCAN_eV": -0.35, "final-state_part_in_r²SCAN_eV": 0.14}], "in_r²SCAN": {"bader_charge_without_and_with_the_hole_e": [0.14, 0.64], "range_of_the_like_atoms'_initial-state_shifts_from_this_one_eV": [-0.02, 0.05], "correction_for_the_hole's_images_already_included_eV": 0.0}}, {"line": "Cu 2p3/2", "atom": "Cu7", "which_is": "surface Cu bonded to 9 Cu, and to O of the species", "atoms_like_it_with_itself": 1, "bond_lengths_ang": {"Cu": "2.46 to 2.61", "species O": [2.07]}, "height_over_the_clean_face's_outermost_heavy_atom_ang": 0.0, "binding_energy_eV": {"r²SCAN": 932.5, "RPBE": 932.51, "PBEsol": 932.52}, "shifts": [{"from": "the substrate's own line", "eV": {"r²SCAN": -0.3, "RPBE": -0.3, "PBEsol": -0.29}, "initial-state_part_in_r²SCAN_eV": -0.32, "final-state_part_in_r²SCAN_eV": 0.02}], "in_r²SCAN": {"bader_charge_without_and_with_the_hole_e": [0.19, 0.69], "correction_for_the_hole's_images_already_included_eV": 0.0}}, {"line": "Cu 2p3/2", "atom": "Cu8", "which_is": "surface Cu bonded to 9 Cu, and to P of the species", "atoms_like_it_with_itself": 1, "bond_lengths_ang": {"Cu": "2.47 to 2.61", "species P": [2.2]}, "height_over_the_clean_face's_outermost_heavy_atom_ang": 0.0, "binding_energy_eV": {"r²SCAN": 933.18, "RPBE": 933.18, "PBEsol": 933.17}, "shifts": [{"from": "the substrate's own line", "eV": {"r²SCAN": 0.38, "RPBE": 0.37, "PBEsol": 0.36}, "initial-state_part_in_r²SCAN_eV": 0.49, "final-state_part_in_r²SCAN_eV": -0.11}], "in_r²SCAN": {"bader_charge_without_and_with_the_hole_e": [-0.01, 0.49], "correction_for_the_hole's_images_already_included_eV": 0.0}}], "agreement_of_the_functionals": {"shifts_whose_sign_they_agree_on": 8, "shifts_whose_sign_they_disagree_on": 0, "their_mean_span": "0.14 eV, or 6% of the shifts' mean size"}, "clean_face's_top_atoms'_binding_energies_in_r²SCAN_eV": ["Cu bonded to 9 Cu, 0.0 Å deep: 932.48", "Cu bonded to 12 Cu, 2.0 Å deep: 932.77"], "structure": {"about": "In Å, with z along the outward normal. The atoms with lines are numbered, and the rest of the species and the slab's nearest atoms follow.", "cell_ang": [[10.07, 0.0, 0.0], [-5.035, 8.721, 0.0], [0.0, 0.0, 20.0]], "atoms": ["P1 0.00 0.00 0.00", "Cl2 4.56 -0.64 -0.19", "O3 -1.45 0.45 0.01", "Cl4 -0.10 -2.12 0.50", "Cl5 0.91 0.72 1.69", "Cu6 5.81 0.13 -2.03", "Cu7 -1.80 0.12 -2.00", "Cu8 0.81 0.12 -2.04", "Cu 4.54 -2.13 -2.01", "Cu 3.28 0.13 -2.03", "Cu 2.04 0.82 -4.07", "Cu 7.07 0.81 -4.06", "Cu 4.55 0.82 -4.09", "Cu 0.77 -1.35 -4.08", "Cu -0.48 0.82 -4.08", "Cu 2.03 2.31 -2.07", "Cu -1.73 -1.34 -4.05", "Cu 7.05 2.32 -2.09", "Cu 5.81 -1.35 -4.08", "Cu 4.54 2.32 -2.09", "Cu -3.00 -2.11 -2.10", "Cu -0.49 -2.13 -2.01", "Cu 2.03 -2.12 -2.11", "Cu -0.49 2.32 -2.09", "Cu 5.81 4.45 -2.08", "Cu 3.30 -1.35 -4.08", "Cu 0.77 3.00 -4.10", "Cu 5.81 3.00 -4.11", "Cu -1.74 3.00 -4.11"]}, "run_times": ["the ground state of a slab in VASP, in PBEsol and then RPBE and then r²SCAN (69 atoms): 1,922 s on 16 vCPUs (AMD EPYC).", "a core hole of a slab in VASP, in PBEsol and then RPBE and then r²SCAN, 8 runs (69 atoms): 1,447 to 2,257 s each on 16 vCPUs (AMD EPYC, Intel Xeon)."]}